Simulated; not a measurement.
{"material": "amorphous SiO₂/largely crystalline HfO₂ with an oxide layer of 75% La and 25% Sn", "family": "dipole layers between amorphous silica and largely crystalline hafnia", "design": {"dopant": "Sn", "codopant": "La", "share": 75}, "added_cations_1e14_per_cm2": {"La": 5.44, "Sn": 1.81}, "method": "Learned potentials made this structure. NEP89 quenched the two films, and PET-MAD relaxed them, and then, with every mass set to 25 u, melted the middle of the stack at 5000 K, held it at 3200 K for 4.5 ps, cooled it to 1400 K in 9 ps and then to 100 K, and relaxed it. r²SCAN at 500 eV (PAW, Γ point, dipole correction) then relaxed it for up to 12 steps, towards 0.12 eV/Å. Atoms tagged 0 stayed where the potentials put them, and those tagged 2 moved as one body. The undoped stacks' and crystalline oxides' values were calculated beforehand in the DFT code, with the same PAW files. A threshold shift is the vacuum step of a blank, which is the same stack with a layer of HfO₂, less this stack's.", "check_against_measurements": "This method missed its check: for six elements, differences between mean shifts were 0.32 V off, where 0.25 was allowed and predicting no change gives 0.44. That supports a large change's direction, and not its size. The other quantities are unchecked. No measured shift was compared for Sn.", "limits": "There is no silicon channel, gate metal or fixed charge, and the layer was put at the interface by hand. The potentials have no explicit long-range electrostatics. PET-MAD's energies favour large dipoles more than r²SCAN's do, so it probably exaggerates differences between layers. The slab's free faces can set its gap. The melt's height is fixed by an assumed volume for each oxide, which the added thickness mostly repeats.", "note": "This is one small glass. Its step scatters from glass to glass by 0.6 to 1.2 V, depending on the layer, so only the mean of many is a prediction. A state's shares are as the DFT code divides it among the atoms, and another division would give other shares.", "zero_of_the_shifts": "The blank only adds HfO₂ to HfO₂, which should shift nothing, yet its vacuum step lies 0.26 ± 0.05 V from that of the stack with no layer, for an unknown cause. So the zero of these shifts is unsure by about that much, and those from the blank were mostly more negative than the measured ones.", "threshold_shift_of_all_cells_V": {"mean": -0.511, "standard_error": 0.065, "cells": 123, "mean_from_the_stack_with_no_layer": -0.237}, "r2SCAN": {"vacuum_step_hafnia_less_silica_eV": -1.942, "slab_gap_eV": 3.632, "highest_filled_state_shares": {"O": 0.94, "Si": 0.02, "Hf": 0.01, "La": 0.03, "Sn": 0.0}, "lowest_empty_state_shares": {"O": 0.4, "Si": 0.0, "Hf": 0.6, "La": 0.0, "Sn": 0.0}, "threshold_shift_V": 0.334, "largest_force_left_eV_per_angstrom": 0.454, "dopants": {"La": {"effective_coordination_number": 6.03, "oxygen_bond_angstrom": 2.464, "share_of_its_oxygens_on_Si": 0.52, "share_of_its_oxygens_on_Hf": 0.41}, "Sn": {"effective_coordination_number": 4.67, "oxygen_bond_angstrom": 2.003, "share_of_its_oxygens_on_Si": 0.4, "share_of_its_oxygens_on_Hf": 0.4}}, "Si_O_Si_bridges": 42, "oxygens_on_one_Si": 12, "O_O_bonds": 0}, "structure_from_the_learned_potentials": {"cell_angstrom": [10.5, 10.5, 29.0], "elements": "O O O Si O Si O Si O O O Si Si O Si O Si O O Si O O O Si Si O O O Si Si O Si O Si O Si O Si O Si O O Si O Si O O O O Si O O O O O O O O O O Si O Si O Si O O O O O Si O Hf Hf O Hf O O O O O O Hf O Hf Hf O Hf O Hf O O O O O Hf Hf Hf O O Hf O Hf O O O O Hf Hf O O O Hf O O O Hf O O Hf O O O Hf O O O O O O Hf O Hf O O O Hf O O Hf O O Hf O O O O La Sn La O O O La O O O La O O O Sn La La O", "tags": "111010011010001111101001000000111001010101100100101101010011110010001110222112122122121111221112111212121121212122121122212221212111212212121221111111111111111111111", "positions_angstrom": [[2.762, 5.728, 9.791], [9.458, 0.294, 11.861], [4.872, 0.531, 9.782], [3.048, 6.274, 8.275], [5.61, 5.43, 9.327], [3.704, 4.766, 5.809], [3.866, 1.414, 7.32], [5.54, 1.591, 10.927], [10.366, 6.797, 13.916], [5.513, 8.206, 5.195], [6.428, 4.774, 11.841], [8.765, 9.824, 6.128], [5.03, 0.634, 8.137], [2.208, 0.648, 5.371], [9.593, 9.302, 11.124], [8.126, 8.703, 11.301], [5.597, 6.971, 8.842], [6.654, 7.26, 12.885], [8.522, 1.33, 9.562], [8.962, 6.721, 6.319], [2.99, 4.584, 12.463], [8.94, 5.704, 7.598], [10.147, 10.12, 5.283], [2.207, 3.586, 13.599], [7.987, 1.631, 8.114], [7.657, 6.452, 5.348], [0.04, 3.918, 8.756], [5.44, 9.821, 7.245], [5.764, 9.775, 5.638], [8.961, 4.293, 8.395], [4.585, 1.472, 12.201], [6.582, 8.284, 11.592], [0.724, 1.421, 9.198], [3.611, 1.467, 5.72], [2.461, 5.691, 5.206], [6.82, 7.204, 14.523], [8.666, 0.412, 7.317], [8.657, 1.508, 11.124], [1.766, 6.825, 7.453], [0.926, 10.273, 8.985], [6.324, 6.992, 7.392], [7.961, 4.346, 9.675], [2.14, 5.003, 11.084], [6.371, 1.542, 8.187], [6.106, 6.777, 5.787], [5.607, 9.45, 12.085], [8.414, 3.063, 7.465], [5.112, 5.533, 5.384], [2.148, 9.924, 9.951], [1.471, 6.856, 5.844], [6.161, 7.77, 10.109], [10.076, 9.535, 9.591], [4.819, 0.511, 5.043], [1.873, 2.105, 13.075], [8.879, 8.308, 6.724], [5.606, 3.012, 10.166], [3.632, 4.993, 7.43], [3.628, 3.132, 5.397], [0.801, 4.101, 14.273], [9.774, 2.714, 11.169], [0.874, 7.256, 12.759], [0.198, 8.43, 11.864], [1.202, 9.896, 5.79], [1.726, 8.403, 5.31], [6.424, 4.419, 10.301], [1.096, 9.805, 7.394], [4.09, 7.516, 8.473], [7.354, 10.024, 5.311], [7.909, 6.053, 14.898], [1.671, 3.519, 10.637], [0.406, 2.829, 9.928], [10.402, 6.494, 5.577], [4.264, 9.403, 23.523], [9.521, 9.398, 23.535], [5.41, 0.65, 23.957], [3.237, 9.182, 19.787], [1.148, 7.898, 16.151], [0.484, 2.398, 22.139], [7.331, 9.393, 18.239], [5.736, 5.902, 22.138], [5.407, 4.153, 23.952], [0.989, 10.24, 13.76], [4.26, 5.899, 23.522], [8.266, 2.398, 21.952], [6.196, 0.566, 18.448], [1.602, 0.65, 22.421], [8.259, 0.966, 15.04], [8.623, 9.249, 19.735], [1.344, 0.697, 16.425], [0.681, 7.641, 18.018], [0.487, 9.4, 22.14], [8.262, 5.902, 21.952], [1.759, 4.139, 20.275], [1.862, 5.91, 18.314], [10.012, 9.412, 18.125], [1.596, 7.649, 22.417], [0.591, 4.192, 18.367], [5.95, 3.938, 18.564], [7.225, 7.688, 20.366], [2.97, 0.655, 23.896], [3.123, 2.603, 19.796], [0.164, 7.644, 23.95], [3.056, 5.978, 19.875], [5.406, 7.65, 23.954], [5.923, 0.913, 16.5], [9.725, 0.556, 19.999], [8.225, 0.65, 23.914], [8.175, 5.932, 19.85], [4.261, 2.399, 23.525], [7.439, 2.41, 18.2], [3.009, 5.896, 21.934], [10.265, 5.552, 17.046], [1.598, 4.148, 22.418], [3.015, 9.411, 21.935], [5.648, 3.714, 16.654], [5.742, 9.403, 22.144], [7.319, 2.505, 15.913], [7.132, 4.042, 20.32], [2.967, 4.151, 23.891], [9.518, 2.396, 23.535], [0.482, 5.897, 22.135], [6.843, 5.782, 18.328], [8.221, 7.65, 23.908], [6.852, 4.15, 22.434], [0.163, 4.147, 23.953], [7.172, 0.706, 20.273], [3.014, 2.398, 21.934], [1.057, 6.021, 11.698], [2.967, 7.652, 23.886], [2.166, 0.714, 20.02], [8.71, 2.337, 19.822], [8.969, 3.545, 15.468], [9.516, 5.896, 23.534], [2.221, 2.859, 18.039], [8.22, 4.149, 23.908], [8.27, 9.408, 21.952], [0.712, 0.495, 18.342], [0.168, 0.647, 23.955], [1.827, 7.66, 20.324], [6.856, 0.651, 22.438], [4.805, 2.071, 18.866], [5.741, 2.4, 22.144], [6.851, 7.651, 22.435], [1.999, 9.227, 18.286], [5.451, 6.578, 15.209], [6.937, 8.635, 15.258], [4.267, 7.431, 19.321], [6.217, 0.135, 14.011], [9.782, 5.333, 15.09], [2.784, 10.485, 12.043], [2.265, 7.894, 13.356], [4.647, 9.862, 18.575], [9.576, 4.333, 19.69], [5.837, 7.76, 17.385], [3.339, 3.542, 14.764], [4.301, 4.412, 19.64], [6.168, 2.562, 14.329], [3.69, 1.819, 16.232], [3.743, 10.204, 14.916], [10.186, 2.325, 18.26], [7.103, 1.452, 11.635], [2.029, 9.189, 15.008], [5.319, 4.61, 13.789], [10.419, 1.581, 14.522], [9.57, 7.31, 19.356]]}, "structure_after_r2SCAN": {"cell_angstrom": [10.5, 10.5, 29.0], "elements": "O O O Si O Si O Si O O O Si Si O Si O Si O O Si O O O Si Si O O O Si Si O Si O Si O Si O Si O Si O O Si O Si O O O O Si O O O O O O O O O O Si O Si O Si O O O O O Si O Hf Hf O Hf O O O O O O Hf O Hf Hf O Hf O Hf O O O O O Hf Hf Hf O O Hf O Hf O O O O Hf Hf O O O Hf O O O Hf O O Hf O O O Hf O O O O O O Hf O Hf O O O Hf O O Hf O O Hf O O O O La Sn La O O O La O O O La O O O Sn La La O", "tags": "111010011010001111101001000000111001010101100100101101010011110010001110222112122122121111221112111212121121212122121122212221212111212212121221111111111111111111111", "positions_angstrom": [[2.771, 5.742, 9.778], [9.567, 0.372, 11.826], [4.906, 0.533, 9.783], [3.048, 6.274, 8.275], [5.589, 5.411, 9.299], [3.704, 4.766, 5.809], [3.866, 1.414, 7.32], [5.595, 1.622, 10.904], [10.569, 7.044, 13.932], [5.513, 8.206, 5.195], [6.533, 4.867, 11.804], [8.765, 9.824, 6.128], [5.03, 0.634, 8.137], [2.208, 0.648, 5.371], [9.684, 9.406, 11.053], [8.153, 8.962, 11.067], [5.596, 6.946, 8.819], [7.128, 7.293, 12.744], [8.638, 1.425, 9.53], [8.962, 6.721, 6.319], [3.214, 4.764, 12.411], [8.94, 5.704, 7.598], [10.147, 10.12, 5.283], [2.592, 4.014, 13.778], [7.987, 1.631, 8.114], [7.657, 6.452, 5.348], [0.04, 3.918, 8.756], [5.44, 9.821, 7.245], [5.764, 9.775, 5.638], [8.961, 4.293, 8.395], [4.717, 1.344, 12.191], [6.754, 8.271, 11.473], [0.873, 1.47, 9.233], [3.611, 1.467, 5.72], [2.461, 5.691, 5.206], [7.292, 7.429, 14.375], [8.666, 0.412, 7.317], [8.735, 1.561, 11.092], [1.766, 6.825, 7.453], [1.036, 10.326, 8.942], [6.324, 6.992, 7.392], [7.97, 4.341, 9.675], [2.219, 5.064, 11.12], [6.371, 1.542, 8.187], [6.106, 6.777, 5.787], [5.64, 9.26, 12.046], [8.414, 3.063, 7.465], [5.112, 5.533, 5.384], [2.316, 9.88, 9.751], [1.471, 6.856, 5.844], [6.26, 7.712, 10.047], [10.188, 9.638, 9.549], [4.819, 0.511, 5.043], [2.623, 2.397, 13.737], [8.879, 8.308, 6.724], [5.61, 3.048, 10.189], [3.632, 4.993, 7.43], [3.628, 3.132, 5.397], [1.033, 4.353, 14.038], [9.862, 2.755, 11.211], [1.014, 7.388, 12.694], [0.192, 8.454, 11.794], [1.202, 9.896, 5.79], [1.726, 8.403, 5.31], [6.439, 4.452, 10.288], [1.096, 9.805, 7.394], [4.09, 7.516, 8.473], [7.354, 10.024, 5.311], [8.199, 6.176, 14.872], [1.705, 3.569, 10.738], [0.49, 2.876, 9.935], [10.402, 6.494, 5.577], [5.038, 9.593, 23.217], [10.295, 9.588, 23.229], [6.185, 0.84, 23.651], [3.908, 9.386, 19.501], [1.684, 8.055, 15.935], [1.258, 2.588, 21.832], [8.065, 9.658, 17.917], [6.51, 6.092, 21.832], [6.181, 4.342, 23.646], [1.413, 10.469, 13.346], [5.034, 6.089, 23.216], [9.041, 2.588, 21.646], [6.86, 0.784, 18.157], [2.376, 0.84, 22.114], [8.538, 1.201, 14.534], [9.316, 9.496, 19.437], [1.736, 0.743, 16.048], [1.4, 7.912, 17.833], [1.261, 9.589, 21.834], [9.036, 6.091, 21.645], [2.48, 4.303, 19.972], [2.443, 6.08, 18.017], [10.725, 9.637, 17.913], [2.371, 7.838, 22.11], [1.233, 4.339, 18.067], [6.636, 4.147, 18.284], [7.946, 7.887, 20.054], [3.745, 0.844, 23.589], [3.83, 2.758, 19.496], [0.938, 7.834, 23.644], [3.686, 6.14, 19.545], [6.18, 7.84, 23.647], [6.352, 1.064, 16.258], [10.465, 0.814, 19.71], [8.999, 0.84, 23.607], [8.934, 6.125, 19.54], [5.035, 2.589, 23.218], [8.067, 2.591, 17.831], [3.784, 6.086, 21.627], [10.708, 5.563, 16.858], [2.372, 4.338, 22.111], [3.79, 9.6, 21.629], [6.279, 4.079, 16.386], [6.516, 9.592, 21.837], [7.645, 2.647, 15.578], [7.857, 4.22, 20.018], [3.741, 4.341, 23.585], [10.293, 2.585, 23.228], [1.256, 6.087, 21.828], [7.57, 5.972, 18.08], [8.995, 7.84, 23.602], [7.626, 4.34, 22.128], [0.938, 4.336, 23.646], [7.93, 0.884, 19.969], [3.788, 2.587, 21.628], [1.128, 6.091, 11.704], [3.742, 7.842, 23.579], [2.862, 0.879, 19.802], [9.373, 2.538, 19.485], [9.27, 3.673, 15.082], [10.29, 6.086, 23.228], [2.809, 2.787, 17.781], [8.995, 4.339, 23.602], [9.045, 9.597, 21.646], [1.395, 0.772, 18.068], [0.942, 0.837, 23.649], [2.499, 7.863, 20.006], [7.63, 0.841, 22.131], [5.595, 2.273, 18.807], [6.515, 2.59, 21.838], [7.625, 7.841, 22.129], [2.723, 9.5, 17.961], [5.865, 7.024, 15.103], [7.583, 8.873, 14.969], [4.888, 7.591, 18.995], [6.483, 0.201, 13.82], [10.082, 5.473, 14.977], [3.294, 10.007, 11.767], [2.441, 8.048, 13.135], [5.419, 10.01, 18.456], [10.31, 4.493, 19.467], [6.524, 7.966, 17.253], [3.633, 4.371, 14.97], [4.936, 4.62, 19.233], [6.202, 2.702, 14.2], [4.021, 2.034, 15.615], [4.118, 10.276, 14.669], [10.766, 2.524, 17.9], [7.176, 1.469, 11.555], [2.291, 9.515, 14.822], [5.655, 4.967, 13.86], [10.709, 1.803, 13.957], [10.282, 7.526, 19.092]]}, "run_times": ["melt and quench of 2 cells with the learned potential PET-MAD, 64 runs (165 atoms): 2,073 to 5,273 s each on 4 vCPUs (AMD EPYC, Intel Xeon).", "r²SCAN relaxation, 128 runs (165 atoms): 131 to 2,076 s each on 16 vCPUs (AMD EPYC, Intel Xeon).", "HSE06 single point, 4 runs (165 atoms): 405 to 463 s each on 16 vCPUs (AMD EPYC)."]}